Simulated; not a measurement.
{"film": "amorphous In–Ga oxide (In:Ga = 2:1)", "defect": "one H in an oxygen vacancy", "method": "Plane-wave PAW DFT in VASP 6.6.1, with the potentials In_d, Ga_d_GW, Zn, O and H, at 450 eV, in a periodic amorphous cell of about 72 metal atoms, made self-consistent at the one k-point (¼, ¼, ¼). Each run begins with a rough one in PBEsol, which in a charged cell gives a BRMIX warning, as it starts from neutral atoms. Every run is a single point at a structure that r²SCAN relaxed in our DFT code, in a cell that a learned potential had quenched. A defect's structure is a minimum from a search about one site. It needn't be the lowest there, nor its charge the stable one. The cell has one defect for about 100 O, and a uniform background cancels any charge. Its O are matched to the perfect film's by the least movement, which also names any vacant site, and a distance from the defect is from the nearest of that site and its H. r²SCAN and LAK are meta-GGAs, and HSE06 is a screened hybrid. A quadrupole coupling, as NMR sees it, is C_Q = eQV_zz/h, where V_zz is the largest principal value in size of the electric field gradient at the nucleus, with the atoms at rest and no spin. η is that tensor's asymmetry, from 0 to 1, and near 1 the sign of C_Q means little. Q is 2.85783 for ²H, −25.58 for ¹⁷O, 772 for ¹¹⁵In, 107 for ⁷¹Ga and 122 for ⁶⁷Zn, in mb (Pyykkö, Mol. Phys. 116, 1328, 2018), the last good to 8%. The cores are frozen, so their polarisation is left out. The atoms described are any H, any hydroxyl's O, the nearest metal to any H on metal and, where electrons are trapped, the nearby metal or pair of metals whose spheres gain most s electrons in r²SCAN. Beside an H, those must also match the metals that hold the electrons in our DFT code. If that leaves no O or no metal, the most changed one is added, which is that within 4 Å whose 1s level the defect moves most, up or down. In, Ga and Zn count as bonded to O within 2.65, 2.35 and 2.5 Å, and to H within 2.45, 2.2 and 2.25, and H to O within 1.3.", "film's_making": "The film is modelled by 8 cubic, periodic and stoichiometric cells of 180 atoms, with no surface and no hydrogen of their own. A learned potential cooled each from a melt, at 10 K/ps from 1,900 to 700 K, at no pressure. r²SCAN relaxed the cells to zero pressure, though a cube keeps a shear stress of about 1 GPa, and aged them: it put a vacancy (neutral, and +2) or a proton at each O, or a hydride beside each metal atom, relaxed, undid that and relaxed again, and kept any form that was over 0.04 eV lower with no O–O or metal–metal bond. A wider search can still find lower ones. A sputtered or ALD film isn't made so, and its structure may differ.", "known_errors": "Against PySCF's r²SCAN with all electrons in 11 small molecules, the gradients at In, Ga and Zn were on average 10 to 12% too small with the usual potentials, and 2 to 4% with semicore ones, which free the next s and p shells. With either they were about 4% too small at O, and 3% too large at H. In four cells of amorphous InGaZnO₄, semicore potentials raised In's by 10%, Ga's by 9% and Zn's by 4%. No value here is corrected for that. In five defects' cells with the usual potentials, a cutoff of 600 eV or four k-points moved an element's in r²SCAN by under 1% on average. No larger cell was tried, and no second code has repeated a film.", "lab_check": "Against seven measured couplings of Zn, Ga and O in crystalline oxides and hydroxides, r²SCAN's median miss was 20%, which misses our bar of 15%, LAK's 20% and HSE06's 18%. r²SCAN's were 20 to 26% too small at three Ga, 43% at the one Zn, and up to 17% too large at three O. With semicore potentials, which we tried afterwards, its median miss was 18%. We found none at In or H, or in a film.", "series": "Quadrupole couplings: single H atoms in oxygen vacancies in amorphous In–Ga oxide (In:Ga = 2:1)", "cell": {"name": "cell 3, site 81", "atoms_with_no_defect": "In48 Ga24 O108", "side_Å": 13.19, "film's_density_g/cm³": 6.44}, "charge": "+1", "hydrogen_is": "H on metal", "metals_about_the_vacant_site_in_the_perfect_film": "In2Ga2", "atoms_within_4_Å_of_the_defect_or_described_below,_by_their_numbers_in_this_cell,_xyz_in_Å": "the vacant site: 0.28 0.14 -0.27; H 179: 0.00 0.00 0.00; Ga 58: -1.53 0.12 -0.24; Ga 54: 1.27 0.26 2.11; O 151: 0.03 -1.01 2.50; In 7: 2.48 1.47 -1.14; O 119: 2.57 -0.51 -1.59; O 86: -1.80 0.46 -2.07; O 178: -2.18 1.41 1.02; O 131: 1.43 -2.41 0.40; O 87: 2.82 0.15 1.12; O 88: 0.80 2.03 -2.43; O 102: 0.87 2.04 1.93; O 95: -2.72 -1.28 0.08; Ga 69: -0.98 2.48 2.08; Ga 67: 0.60 -2.74 2.01; O 72: 0.38 -0.65 -3.67; Ga 64: -0.50 1.21 -3.51; In 3: 3.48 -1.59 0.02; In 19: 0.66 -3.40 -1.17; O 129: -0.77 3.83 0.80", "about_this_form": ["The film doesn't go back once this defect is undone, so its changes include a lasting rearrangement."], "nuclei": [{"nucleus": "²H of atom 179", "is": "an H on metal", "neighbours_(and_how_many_O_each_metal_has)": "Ga at 1.55 Å (3 O); nearest O at 2.70 and 2.78 Å", "C_Q_MHz": {"r²SCAN": 0.079, "LAK": 0.083, "HSE06": 0.08}, "η": {"r²SCAN": 0.05, "LAK": 0.06, "HSE06": 0.05}}, {"nucleus": "¹⁷O of atom 119", "is": "the most changed O within 4 Å", "neighbours_(and_how_many_O_each_metal_has)": "In at 2.03 Å (6 O), In at 2.07 Å (5 O), In at 2.15 Å (6 O)", "from_the_defect_Å": 2.72, "in_the_perfect_film": "In at 2.06 Å (5 O), In at 2.15 Å (6 O), In at 2.20 Å (6 O), In at 2.36 Å (6 O)", "moved_from_there_Å": 0.23, "in_the_perfect_film_in_r²SCAN": {"C_Q_MHz": 2.6, "η": 0.62}, "C_Q_MHz": {"r²SCAN": 5.8, "LAK": 5.32, "HSE06": 6.09}, "η": {"r²SCAN": 0.42, "LAK": 0.45, "HSE06": 0.41}}, {"nucleus": "⁷¹Ga of atom 58", "is": "the nearest metal to an H on metal", "neighbours": "O at 1.87, 1.88 and 1.91 Å; H at 1.55 Å; nearest metal Ga at 3.17 Å", "from_the_defect_Å": 1.56, "in_the_perfect_film": "O at 1.84, 1.86, 1.87 and 1.87 Å; nearest metal Ga at 3.11 Å", "moved_from_there_Å": 0.12, "in_the_perfect_film_in_r²SCAN": {"C_Q_MHz": 17.8, "η": 0.46}, "C_Q_MHz": {"r²SCAN": -24.2, "LAK": -23.9, "HSE06": -24.7}, "η": {"r²SCAN": 0.71, "LAK": 0.71, "HSE06": 0.71}}], "other_atoms_within_4_Å": {"columns": "the atom (and its neighbours), its distance from the defect in Å, C_Q in MHz in the perfect film in r²SCAN, the same here in r²SCAN, LAK and HSE06, and η here in r²SCAN", "rows": ["Ga 54 (4 O) 2.47 -10.0 24.7 25.2 25.6 0.73", "O 151 (Ga3) 2.70 3.99 5.06 4.78 5.19 0.47", "In 7 (6 O, was 5 O) 2.72 -338 -403 -399 -430 0.52", "O 86 (Ga3) 2.76 4.96 4.80 4.52 5.00 0.10", "O 178 (Ga3) 2.78 6.92 6.64 6.24 6.85 0.33", "O 131 (In2Ga) 2.84 5.13 5.86 5.44 6.10 0.30", "O 87 (In3Ga, was In2Ga) 2.90 3.76 2.57 2.38 2.75 0.89", "O 88 (In2Ga) 2.92 5.30 5.43 4.97 5.74 0.07", "O 102 (In2Ga2, was InGa2) 2.94 3.06 -2.17 -1.99 -2.27 0.61", "O 95 (In2Ga) 3.01 6.18 5.88 5.48 6.13 0.52", "Ga 69 (5 O) 3.38 -16.5 -15.3 -15.4 -15.8 0.82", "Ga 67 (4 O) 3.45 20.6 14.6 14.7 15.2 0.88", "O 72 (In2Ga2, was In3Ga2) 3.50 -2.47 -3.78 -3.60 -3.91 0.82", "Ga 64 (6 O) 3.50 -13.0 -8.7 -8.8 -8.8 0.23", "In 3 (6 O) 3.65 181 -162 -160 -170 0.89", "In 19 (5 O, was 6 O) 3.65 257 -276 -272 -293 0.19", "O 129 (In2Ga) 3.98 5.06 5.02 4.55 5.33 0.16"]}, "run_times": ["r²SCAN ground state, with core levels and field gradients, in VASP, 2 runs (180 atoms): 724 to 1,109 s each on 16 vCPUs (AMD EPYC).", "LAK ground state, with core levels and field gradients, in VASP (180 atoms): 852 s on 16 vCPUs (AMD EPYC).", "HSE06 ground state, with core levels and field gradients, in VASP (180 atoms): 3,326 s on 16 vCPUs (Intel Xeon)."]}